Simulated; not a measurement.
{"formula": "TiN", "space_group": "Fm-3m", "property": "a first look at the phonon spectrum and its stability", "method": {"name": "harmonic phonons in a learned potential, starting from the crystal as relaxed in r²SCAN", "program": "the learned potential PET-MAD", "settings": {"potential": "PET-MAD"}, "run_in": "PET-MAD", "by_quantity": ["standard entropy: PET-MAD, harmonic, on a structure that the potential relaxed and DFT didn't, at 298 K", "heat capacity: PET-MAD, harmonic, at constant volume, on a structure that the potential relaxed and DFT didn't, at 298 K", "highest phonon at Γ without LO–TO splitting: PET-MAD, harmonic, on a structure that the potential relaxed and DFT didn't"], "in_general": "The potential, and not DFT, relaxes the crystal. Force constants come from moving each atom in a supercell. A potential has no electric fields or spins, so the LO–TO splitting is missing. In PET-MAD, 14 of 217 non-magnetic crystals known at room temperature have imaginary modes, and nine in ten of the stable ones' entropies lie within 8% of measured ones (CRC Handbook; Robie and Hemingway, 1995). The potential gives the forces, and no DFT is run. Our own scripts relax the crystal, and find the force constants and frequencies at the calculated wavevectors. phonopy interpolates, and the scripts sum over its modes."}, "notes": ["Dispersion: every mode's frequency in cm⁻¹ along three lines from Γ, in the reciprocal axes of the conventional cell, up to the wave that doubles the primitive cell. A point with * is interpolated."], "structure": {"cell": {"a": 4.232}, "sites": [["Ti", "4a", 0, 0, 0], ["N", "4b", 0.5, 0.5, 0.5]], "relaxed_in": "r²SCAN", "starting_structure": "a measured one from the Crystallography Open Database"}, "values": {"has_no_imaginary_phonon_by_a_learned_potential": true, "lowest_optical_phonon_at_Γ_(negative_if_imaginary)_by_a_learned_potential_in_cm⁻¹": 535, "highest_phonon_at_Γ_without_the_LO_shift_by_a_learned_potential_in_cm⁻¹": 535, "lowest_phonon_among_the_waves_that_double_the_cell_(negative_if_imaginary)_by_a_learned_potential_in_cm⁻¹": 194, "most_imaginary_phonon_(negative_or_0_if_there_is_none)_by_a_learned_potential_in_cm⁻¹": 0, "top_of_the_phonon_spectrum_by_a_learned_potential_in_cm⁻¹": 559, "mean_phonon_frequency_by_a_learned_potential_in_cm⁻¹": 365, "ratio_of_the_lowest_phonon_gap's_upper_edge_to_its_lower_(1_if_there_is_no_gap)_by_a_learned_potential": 2.02, "zero-point_energy_by_a_learned_potential_in_meV_per_atom": 67.8, "vibrational_entropy_at_298_K_by_a_learned_potential_in_J/(K·mol_of_atoms)": 17.2, "harmonic_heat_capacity_at_298_K_by_a_learned_potential_in_J/(K·mol_of_atoms)": 19.0}, "notes_on_the_results": {"notes": ["Harmonic phonons in the learned potential PET-MAD, which learned r²SCAN, from moving each atom in a supercell at least 14 Å across. The potential itself relaxed the crystal, to 9.54 Å³ per atom, and every value here is for that structure, which DFT didn't relax.", "Stability: no mode is imaginary at the wavevectors that were calculated, and the interpolation finds none between them, though it can miss a weak instability to a uniform strain.", "At Γ the optical modes are at 535 (×3) cm⁻¹. The whole spectrum's top is 559 cm⁻¹.", "On the zone's boundary, where a wave doubles the cell, the lowest mode at each point is 194 cm⁻¹ at L and 205 cm⁻¹ at X. The softest has 100% of its kinetic energy on Ti, and moves the atoms mostly along the wavevector. Ti moves furthest.", "Branches, with each element's share of their kinetic energy: 3 from 0 to 255 cm⁻¹ (94% Ti); 3 from 515 to 559 cm⁻¹ (94% N). The gap between them is 260 cm⁻¹ wide, and the frequency of its upper edge is 2.02 times that of its lower edge.", "The mean frequency is 365 cm⁻¹. By element it is 223 for Ti and 506 for N. At 298 K the root-mean-square displacement along one axis is 0.064 Å for Ti and 0.062 Å for N.", "The zero-point energy is 67.8 meV per atom, and the vibrational free energy, with it, is 46 meV per atom at 298 K, −33 at 600 K and −193 at 1000 K. At 298 K the entropy is 17.2 and the heat capacity at constant volume 19.0 J/(K·mol of atoms), which is 76% of 3R. These leave out anharmonicity, thermal expansion and any part of the electrons or spins.", "Along (ζ, 0, 0), ζ = 0: 0 (×3), 535 (×3); ζ = 1/4*: 92 (×2), 174, 531 (×2), 542; ζ = 1/2: 162 (×2), 229, 522, 524 (×2); ζ = 3/4*: 199 (×2), 202, 522 (×2), 530; ζ = 1: 205 (×2), 214, 520 (×2), 527.", "Along (ζ, ζ, 0), ζ = 0: as above; ζ = 1/4: 126, 151, 218, 525, 526, 548; ζ = 1/2: 195, 210, 219, 516, 522, 539; ζ = 3/4: 206, 211, 223, 521, 525, 526; ζ = 1: 205 (×2), 214, 520 (×2), 527.", "Along (ζ, ζ, ζ), ζ = 0: as above; ζ = 1/8*: 97 (×2), 143, 532 (×2), 547; ζ = 1/4*: 168 (×2), 244, 523 (×2), 544; ζ = 3/8*: 196 (×2), 237, 523 (×2), 546; ζ = 1/2: 194, 200 (×2), 528 (×2), 559."]}, "run_times": {"this_calculation": ["The learned potential PET-MAD, relaxation, and finite-displacement phonons in a supercell (256 atoms, 12 displacements): 18 s on 4 vCPUs (AMD EPYC).", "phonopy, phonon spectrum and thermal properties from given force constants (2 atoms): 2 s on 4 vCPUs (Intel Xeon).", "phonopy, phonon dispersion from given force constants (2 atoms): 2 s on 4 vCPUs (Intel Xeon).", "Together these used 88 vCPU-seconds."]}}